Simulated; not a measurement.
{"film": "amorphous In–Ga–Zn oxide (In:Ga:Zn = 1:4:1)", "defect": "one H in an oxygen vacancy", "series": "Single H atoms in oxygen vacancies in amorphous In–Ga–Zn oxide (In:Ga:Zn = 1:4:1), from site to site", "method": "Plane-wave PAW DFT in our DFT code, at the one k-point (¼, ¼, ¼) and at the film's own fixed lattice. r²SCAN found the structures, with the middle of a smooth cutoff at 330 eV in the searches and then at 540 eV. HSE06, DD-PBE0 and HISS are single points at those structures, at 510 eV. DD-PBE0 has 1/ε∞ = 0.294 of exact exchange, by the film's calculated ε∞, and HISS is a double range-separated hybrid. An even number of electrons was relaxed without spin, and then tested for a lower magnetic state in r²SCAN, but in the hybrids only at saddles with a narrow gap. \"HSE06, relaxed\" is no single point, but has each structure converged again in HSE06. At each charge DFT relaxed starting structures about the site, and for a full shell that stayed there a learned potential proposed more. The lowest form at the site was taken, which needn't be the lowest in the cell. Where hops were searched, it then settled, step by step, into any lower minimum that it reaches with its electrons kept, either over less than 0.2 eV or, if that minimum is no hop away, by a way no higher than its lowest hop. Values are for the settled form unless they say otherwise. Only forms with the H on metal were searched, and a hydroxyl beside trapped electrons may lie lower. Further electrons count as the defect's if a metal within 4.2 Å of the H has a good share of them, so their trap may be a new bond beside it. Some starts at −1 moved metals or an O by 1 to 3 Å to make room for one, and how fast such a form arises is unknown. The learned potential followed up only the first round of those starts, and only where that gave a new or lower form. A formation energy has the Fermi level at the conduction edge, counts O from ½O₂ and H from ½H₂ at rest, and has Kumagai and Oba's correction for a charge's images. A level (q/q′) is the Fermi level at which those charges tie. Levels are counted from the same method's conduction edge in the perfect cell, with its atoms at rest, so a negative one is in the gap and a positive one in the band. That edge is at Γ, from a 2×2×2 mesh. Electrons that spread over more than a quarter of the atoms are the band's, and give no value. Atoms' shares and charges, lengths and harmonic wavenumbers are r²SCAN's. A free energy adds the ideal gas and three modes for each atom that comes or goes, and no other change in the film's vibrations or edges. To see whether the glass itself had relaxed, each full shell's form was undone, with any missing O put back in the best of up to 25 holes. A form one hop away wasn't, and may include such a gain. It's the end of one of the lowest few hops, and others may end lower. In, Ga and Zn count as bonded to O within 2.65, 2.35 and 2.5 Å, and to H within 2.45, 2.2 and 2.25. A bond to O is broken or made if it passes that by 0.15 Å on both sides. Coordinates are in Å from the O, the vacant site, the H or the middle of two H.", "film's_making": "The film is modelled by 8 cubic, periodic and stoichiometric cells of 174 atoms, with no surface and no hydrogen of their own. A learned potential cooled each from a melt, at 10 K/ps from 1,900 to 700 K, at no pressure. r²SCAN relaxed the cells to zero pressure, though a cube keeps a shear stress of about 1 GPa, and aged them: it put a vacancy (neutral, and +2) or a proton at each O, or a hydride beside each metal atom, relaxed, undid that and relaxed again, and kept any form that was over 0.04 eV lower with no O–O or metal–metal bond. A wider search can still find lower ones. A sputtered or ALD film isn't made so, and its structure may differ.", "known_errors": "At 34 sites r²SCAN's search was repeated with twice the effort and another seed. Of their 60 forms, 49 kept their energy within 0.05 eV. Seven came out lower, by up to 0.4 eV (about 30% of r²SCAN's gap), and four higher, by up to 0.75. Forms in five compositions were relaxed again in cells eight times as large, in r²SCAN at the lower cutoff and with no new search. Some bare vacancies then gave their electrons to the band, and fell by 0.4 to 1.5 eV (30% of r²SCAN's gap or more), so the small cell can hold forms that a film wouldn't. They were all three neutral ones whose filled level lay within 0.3 eV of the conduction edge, three of 13 from there to 0.7, and seven of nine at +1 within 0.6, but none of 13 deeper forms. With electrons kept at the defect, 39 levels moved by 0.05 eV (root mean square; 4% of that gap), and 81 formation energies by 0.06, but 20 others, in which more than five atoms move over 0.5 Å, by 0.18 (15%). At the same structures, 16 r²SCAN levels differed in VASP by 0.04 eV, and 40 formation energies by 0.07 (root mean squares; 3 and 5% of the gap). From each method's conduction edge, 29 levels lay on average 0.57 eV higher in r²SCAN than in the RPA with G₀W₀'s edge, and 0.40 higher in HSE06 (19 and 14% of G₀W₀'s gap). DD-PBE0's and HISS's differed from the RPA's by 2 and 5% of it (root mean squares), though their gaps are 17% wider. Those tests were made before starts that rearrange the film were added at −1. With about twice the starts, that form's energy then stayed within 0.05 eV at 11 of 16 sites, fell at two, by up to 0.7 eV (about half of r²SCAN's gap), and rose at three, by up to 0.5. In cells eight times as large, 20 forms with two electrons trapped beside one H were relaxed again too. Five of the nine whose filled level lay over r²SCAN's conduction edge or within 0.3 eV of it gave them to the band, but none of 11 deeper ones. With their electrons kept, their levels moved by 0.05 eV (root mean square; 3% of r²SCAN's gap). ", "lab_check": "We found no measured thermodynamic level or formation energy of this defect in an amorphous film, so those and their trends with composition are unchecked. In crystalline ZnO, r²SCAN makes H on an O site a shallow donor, as is observed. Five of hydrogen's harmonic wavenumbers in crystalline ZnO and In₂O₃ were 5.3% from measured ones in r²SCAN (root mean square, with the stretches' anharmonicity taken out), which just misses our bar of 5%. This defect's two were 8% low and 5% high. HSE06's gap of amorphous InGaZnO₄ is 21% under measured ones, and DD-PBE0's and HISS's are 8 to 9% over.", "cell": {"atoms": "In12 Ga48 Zn12 O102", "side_Å": 12.95, "film's_density_g/cm³": 5.53}, "site": "cell 3, site 107 (Ga3), an O that was chosen at random, apart from its cell's others", "that_O_in_the_perfect_film": {"its_metals_(and_how_many_O_each_has)": "Ga at 1.86 Å (4 O), Ga at 1.88 Å (4 O), Ga at 1.92 Å (4 O)", "Bader_charge_e": -1.33, "electron's_potential_energy_over_the_mean_at_O_eV": -0.31, "atoms_within_3.5_Å_xyz": "O 0.00 0.00 0.00; Ga -1.84 -0.17 -0.25; Ga 0.59 -0.06 1.79; Ga 1.14 0.14 -1.54; O 2.52 -0.61 -0.53; O 0.81 1.85 -2.03; O -2.30 -1.36 1.04; O -2.47 1.51 0.26; O 0.31 -1.81 2.35; O -0.54 1.07 2.74; O -2.39 -0.60 -1.92; O 0.69 -0.92 -2.97; O 2.28 0.23 2.34; O 1.00 -3.12 -1.05; O 0.33 3.44 0.38"}, "cell's_gap_eV": {"r²SCAN": 1.98, "HSE06": 3.14, "DD-PBE0": 4.28, "HISS": 4.07, "HSE06, relaxed": 3.17}, "calculated_static_permittivity_in_the_correction": 11.9, "charges": [{"charge": "+1", "starting_structures": "24", "hydrogen_is": "H on metal", "hydrogen": [{"nearest_O_Å": 2.667, "its_metals": "Ga at 1.76 Å (3 O), Ga at 1.77 Å (3 O)", "Bader_charge_e": -0.47}], "from_the_chosen_site_Å": 0.31, "film's_change": {"furthest_move": "Ga by 0.56 Å", "move_over_0.5_Å": "1 Ga"}, "atoms_within_3.5_Å_xyz": "H 0.00 0.00 0.00; Ga 0.65 -0.09 1.63; Ga -1.69 -0.19 -0.50; O 2.49 -0.58 -0.76; O -2.18 -1.38 0.77; O -2.27 1.51 -0.05; O -0.49 1.05 2.49; Ga 1.64 0.18 -2.22; O 0.40 -1.86 2.05; O 0.87 1.79 -2.31; O 2.36 0.21 2.08; O -2.20 -0.61 -2.18; O 0.42 3.40 0.06; Ga -1.30 -2.59 1.90", "H's_wavenumbers_cm⁻¹": [1309, 1060, 728], "formation_energy_eV": {"r²SCAN": 4.14, "HSE06": 4.27, "DD-PBE0": 4.8, "HISS": 4.96, "HSE06, relaxed": 4.29}, "of_which_the_images'_correction_in_r²SCAN_eV": 0.12, "to_add_for_a_free_energy_eV": {"for its O, against 0.2 bar of O₂": {"100 °C": -0.4}, "for its H, against 0.05 bar of H₂": {"100 °C": 0.31, "250 °C": 0.43}, "note": "Those two gases can't be in equilibrium together. In H₂, water sets a far lower potential for O, which wasn't calculated."}}, {"charge": "0", "starting_structures": "11, of which 9 gave electrons to the conduction band", "hydrogen_is": "H on metal", "hydrogen": [{"nearest_O_Å": 2.521, "its_metals": "Ga at 1.54 Å (3 O)", "Bader_charge_e": -0.41}], "trapped_electrons": {"of_the_highest_filled_level": "Ga with 3 O has 30% (and gains 0.51 e), In with 5 O has 11% (and gains 0.19 e)", "closest_of_those_metals": "Ga–In at 3.18 Å, against 3.38 in the perfect film"}, "from_the_chosen_site_Å": 1.07, "film's_change": {"furthest_move": "O by 2.40 Å", "move_over_0.5_Å": "1 O", "bonds_broken": "1 In–O, 1 Ga–O and 1 Zn–O", "bonds_made": "2 Ga–O and 1 Zn–O"}, "trapped_electrons'_Kohn–Sham_level_eV": {"r²SCAN": -1.18, "HSE06": -1.87, "DD-PBE0": -2.91, "HISS": -2.55, "HSE06, relaxed": -1.82}, "formation_energy_eV": {"r²SCAN": 5.92, "HSE06": 5.91, "DD-PBE0": 6.0, "HISS": 6.36, "HSE06, relaxed": 5.91}}, {"charge": "−1", "starting_structures": "64, of which 26 gave electrons to the conduction band and 1 trapped their charge elsewhere in the film", "hydrogen_is": "H on metal", "hydrogen": [{"nearest_O_Å": 2.554, "its_metals": "Ga at 1.53 Å (3 O)", "Bader_charge_e": -0.41}], "trapped_electrons": {"of_the_highest_filled_level": "Ga with 3 O has 21% (and gains 0.69 e), Ga with 3 O has 18% (and gains 0.56 e)", "closest_of_those_metals": "Ga–Ga at 2.42 Å, against 3.26 in the perfect film"}, "from_the_chosen_site_Å": 1.37, "film's_change": {"furthest_move": "Ga by 0.50 Å"}, "atoms_within_3.5_Å_xyz": "H 0.00 0.00 0.00; Ga 0.03 -0.81 1.30; Ga 0.01 -1.03 -2.11; O -0.36 2.51 -0.26; O 1.63 -1.61 -1.17; O -1.29 0.07 2.27; O 0.10 0.77 -2.55; Ga 1.47 2.31 0.04; O 1.62 -0.78 2.11; Ga -2.23 -1.20 -1.21; O -2.89 0.55 -0.59; O 2.67 1.21 -0.86; O -0.30 -2.66 1.53; O 1.51 2.15 1.90; Ga 3.11 -0.57 -0.72; In -2.58 1.42 1.41; In -1.35 2.14 -2.18", "H's_wavenumbers_cm⁻¹": [2038, 783, 592], "trapped_electrons'_Kohn–Sham_level_eV": {"r²SCAN": -0.83, "HSE06": -1.54, "DD-PBE0": -2.57, "HISS": -2.18, "HSE06, relaxed": -1.54}, "formation_energy_eV": {"r²SCAN": 4.78, "HSE06": 4.47, "DD-PBE0": 4.07, "HISS": 4.46, "HSE06, relaxed": 4.44}, "of_which_the_images'_correction_in_r²SCAN_eV": 0.1, "to_add_for_a_free_energy_eV": {"for its O, against 0.2 bar of O₂": {"100 °C": -0.4}, "for its H, against 0.05 bar of H₂": {"100 °C": 0.33}, "note": "Those two gases can't be in equilibrium together. In H₂, water sets a far lower potential for O, which wasn't calculated."}}], "level_(+1/−1)_from_the_conduction_edge_eV": {"r²SCAN": 0.32, "HSE06": 0.1, "DD-PBE0": -0.36, "HISS": -0.25, "HSE06, relaxed": 0.07}, "stable_charge_at_the_conduction_edge,_before_any_hop": {"r²SCAN": "+1", "HSE06": "+1", "DD-PBE0": "−1", "HISS": "−1", "HSE06, relaxed": "+1"}, "those_methods_agree_on_it": false, "formation_energy_of_this_site's_vacancy_with_no_H,_before_any_settling_elsewhere,_by_charge_eV": {"+2": {"r²SCAN": 4.84, "HSE06": 5.12, "DD-PBE0": 6.18, "HISS": 6.35, "HSE06, relaxed": 5.15}, "0": {"r²SCAN": 4.5, "HSE06": 4.34, "DD-PBE0": 4.44, "HISS": 4.8, "HSE06, relaxed": 4.34}}, "energy_of_filling_it_from_H₂,_for_each_H,_with_electrons_at_the_conduction_edge_eV": {"from charge 0 to +1": {"r²SCAN": -0.36, "HSE06": -0.07, "DD-PBE0": 0.36, "HISS": 0.16, "HSE06, relaxed": -0.05}, "from charge +2 to +1": {"r²SCAN": -0.7, "HSE06": -0.85, "DD-PBE0": -1.38, "HISS": -1.39, "HSE06, relaxed": -0.86}}, "repeats": [{"method": "r²SCAN in VASP 6.6.1, with its usual PAW potentials (In_d, Ga_d, Zn, O and H), at 600 eV and at the same k-point and structures. Where a filled level lies within 0.5 eV of the conduction edge, the lower of a singlet and a triplet is taken. A charged cell's PBEsol start warns of BRMIX, as it begins from neutral atoms. The gases, the alignment, the gap and the edge are VASP's own, the last two from a run at Γ alone.", "cell's_gap_eV": 1.95, "formation_energy_by_charge_eV": {"+1": 4.19, "−1": 4.79}, "level_(+1/−1)_from_the_conduction_edge_eV": 0.3}], "note_on_the_runs": "A run of rough relaxations has up to four, with the time of all and the steps of the longest.", "run_times": ["rough r²SCAN relaxations of a search, in our DFT code, 39 runs (174 atoms): 86 to 2,167 s each on 4 vCPUs (AMD EPYC, Intel Xeon).", "relaxations with a learned potential, and not DFT, 2 runs (174 atoms): 5 to 6 s each on one shared H100.", "r²SCAN relaxation and single point, in our DFT code, 4 runs (174 atoms): 247 to 499 s each on 8 vCPUs (AMD EPYC, Intel Xeon).", "single points in HSE06, DD-PBE0, HISS, with the search for lower states, in our DFT code, 3 runs (174 atoms): 50 to 113 s each on one H100.", "HSE06 relaxation and single point, in our DFT code, 3 runs (174 atoms): 30 to 55 s each on one H100.", "r²SCAN force constants by finite differences, in our DFT code, 3 runs (174 atoms): 148 to 377 s each on 8 vCPUs (AMD EPYC, Intel Xeon).", "the molecule O₂ in each method, in our DFT code (2 atoms): 68 s on one H200.", "the molecule H₂ in each method, in our DFT code (2 atoms): 68 s on one H200.", "single points in HSE06, DD-PBE0, HISS, with the search for lower states, in our DFT code (174 atoms): 748 s on 16 vCPUs (AMD EPYC).", "HSE06 relaxation and single point, in our DFT code (174 atoms): 477 s on 16 vCPUs (AMD EPYC).", "single points in r²SCAN, HSE06, DD-PBE0, HISS, with the search for lower states, in our DFT code (174 atoms): 3,505 s on 32 vCPUs (Intel Xeon).", "single points in HSE06, with the search for lower states, in our DFT code (174 atoms): 40 s on one H100."]}